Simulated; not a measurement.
{"formula": "LaZrO2N", "space_group": "Pnma", "property": "elastic stiffness", "method": {"name": "r²SCAN, from the stresses under strains of about 1% with the atoms relaxed, at 0 K", "program": "dft", "known_error": "In our tests of r²SCAN on semiconductors and insulators without moments, the bulk modulus was typically 6% from the measured one (167 crystals), and the shear modulus 4%, mostly too high (57)."}, "notes": ["The constants are the independent ones, in Voigt's notation, with x along a and y in the plane of a and b.", "The first three moduli are a polycrystal's, as Hill's means of Reuss's and Voigt's bounds, and they give the sound speeds and the Debye temperature. The hydrostatic bulk modulus is a single crystal's, in the limit of zero pressure. The minimum conductivity is Cahill's estimate of what vibrations alone would carry in the same solid fully disordered, at high temperature, and isn't the crystal's.", "An elastically stable crystal can still have unstable vibrations.", "The remaining notes are on the crystal's structure and ground state.", "The gap in r²SCAN is typically 20 to 30% too narrow, by our tests."], "values": {"bulk_modulus_GPa": 182, "shear_modulus_GPa": 93.7, "young_modulus_GPa": 240, "poisson_ratio": 0.28, "elastically_stable": true, "elastic_constants_GPa": {"C11": 251, "C12": 144, "C13": 124, "C22": 322, "C23": 132, "C33": 275, "C44": 114, "C55": 98.5, "C66": 118}, "density_g_per_cm3": 6.51, "hydrostatic_bulk_modulus_GPa": 180, "bulk_modulus_bounds_GPa": [180, 183], "shear_modulus_bounds_GPa": [91.4, 96.0], "universal_anisotropy_index": 0.27, "bulk_over_shear_modulus": 1.94, "young_moduli_along_x_y_z_GPa": [167, 222, 198], "linear_compressibilities_along_x_y_z_per_TPa": [2.26, 1.28, 2.0], "longitudinal_sound_speed_km_per_s": 6.86, "transverse_sound_speed_km_per_s": 3.79, "mean_sound_speed_km_per_s": 4.23, "debye_temperature_K": 521, "minimum_lattice_thermal_conductivity_W_per_m_K": 1.4}, "structure": {"cell": {"a": 5.777, "b": 8.49, "c": 5.742}, "sites": [["La", "4c", 0.0314, 0.25, 0.4888], ["Zr", "4a", 0, 0, 0], ["O", "8d", 0.1828, 0.5325, 0.3174], ["N", "4c", 0.4743, 0.25, 0.4267]], "relaxed_in": "r²SCAN", "starting_structure": "a calculated one from the Materials Project"}, "ground_state": {"method": "r²SCAN", "program": "dft", "energy_above_hull_meV_per_atom": 19, "magnetic_order": "none"}, "run_times": {"this_property": ["r²SCAN relaxation in a fixed cell for the elastic constants, 7 runs (20 atoms, 72 k-points): from 8 s (1 step) to 21 s (5 steps) on 16 vCPUs (AMD EPYC), summing to 1.9 min."]}}